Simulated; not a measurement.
{"material": "MoSeS on PtSTe", "family": "stacked monolayers of transition-metal dichalcogenides", "design": {"first": "PtSTe", "second": "MoSeS"}, "what": "The band offsets of one monolayer on another. The barrier for an electron is the second sheet's conduction edge less the first's, and for a hole the first's valence edge less the second's. Where a sheet's two faces are of different elements, the one named last faces the other sheet. A polar sheet's free structure may be given either way up. No sheet's stability was tested. Structures are Cartesian, in Å.", "method": "Each free sheet is relaxed in r²SCAN+rVV10 within its structure type, after a rough relaxation in PBEsol. Its band edges against the vacuum are HSE06's, with r²SCAN's shift by spin–orbit coupling. A slightly strained common cell, relaxed in r²SCAN+rVV10, adds the dipole that joining makes. It stands for a twisted or incommensurate stack, on which the spacing and binding depend. The sheets' mixing of states and screening of each other are left out, as are excitons, and an alloy is one ordered cell. All is in VASP, without spin polarisation.", "check_against_measurements": {"summary": "Five measured barriers for electrons, all between dichalcogenides of Mo, W or Pt, were missed by 0.07 eV on average, and the difference between two that share a sheet by 0.13 eV, against 0.29 for predicting no change. Three are differences of excitons' energies that neglect their binding, so are probably too small (Baranowski 2017, Catanzaro 2023, Zhao 2024), one is converted from a valence offset (Li 2021, with Goryca 2019's gaps), and the only one from tunnelling spectra was missed by 0.26 eV (Zhang 2025). No polar sheet, no sheet of Zr, Hf or Pd, and no gap or binding energy was checked.", "properties": {"barrier for electrons": {"bar": "missed, with only five measured junctions and four independent changes, where it asks for six of each (their error in a change was 0.13 eV, against 0.29 for predicting none)", "least_change_taken_as_resolved": "0.3 eV"}}, "failed": {"barrier for holes": "an error in a change of 1.12 eV, against a bar of 0.35 and 1.07 for predicting no change, mostly through three doubtful measurements among nine"}}, "first": {"name": "PtSTe", "formula": "PtTeS", "structure_type": "octahedra, like CdI₂", "edges_against_the_facing_vacuum_eV": {"r2SCAN": {"valence": -4.989, "conduction": -3.911}, "HSE06": {"valence": -5.158, "conduction": -3.717}, "HSE06_with_spin_orbit_shift": {"valence": -4.976, "conduction": -3.746}}, "edges_in_this_cell's_zone": ["Γ", "K"], "gap_eV": 1.23, "least_direct_gap_eV": 1.786, "vacuum_rise_from_far_to_facing_side_eV": -1.621, "before_relaxing": {"symbols": ["S", "Pt", "Te"], "cell": [[3.4463, 0.0, 0.0], [-1.72315, 2.984583, 0.0], [0.0, 0.0, 17.243592]], "positions": [[-0.0, 1.989722, 7.0], [0.0, 0.0, 8.359818], [1.72315, 0.994861, 10.243592]]}, "relaxed": {"symbols": ["S", "Pt", "Te"], "cell": [[3.755893, 0.0, 0.0], [-1.877947, 3.252699, 0.0], [0.0, 0.0, 16.6527]], "positions": [[-0.0, 2.168466, 7.0], [-0.0, 0.0, 8.208981], [1.877947, 1.084233, 9.6527]]}}, "second": {"name": "MoSeS", "formula": "MoSeS", "structure_type": "trigonal prisms, like MoS₂", "edges_against_the_facing_vacuum_eV": {"r2SCAN": {"valence": -6.197, "conduction": -4.538}, "HSE06": {"valence": -6.444, "conduction": -4.41}, "HSE06_with_spin_orbit_shift": {"valence": -6.354, "conduction": -4.416}}, "edges_in_this_cell's_zone": ["K", "K"], "gap_eV": 1.938, "least_direct_gap_eV": 1.938, "vacuum_rise_from_far_to_facing_side_eV": 0.748, "before_relaxing": {"symbols": ["S", "Mo", "Se"], "cell": [[3.1571, 0.0, 0.0], [-1.57855, 2.734129, 0.0], [0.0, 0.0, 17.374148]], "positions": [[-0.0, 1.822753, 7.0], [0.0, 0.0, 8.576602], [-0.0, 1.822753, 10.374148]]}, "relaxed": {"symbols": ["S", "Mo", "Se"], "cell": [[3.239897, 0.0, 0.0], [-1.619949, 2.805833, 0.0], [0.0, 0.0, 17.215508]], "positions": [[-0.0, 1.870555, 7.0], [-0.0, 0.0, 8.522285], [-0.0, 1.870555, 10.215508]]}}, "alignment": "type II, with electrons in MoSeS and holes in PtSTe, 0.76 eV apart", "barriers_from_first_into_second_eV": {"electron": -0.473, "hole": 1.181}, "stack": {"principal_strains": [[-0.002, -0.002], [0.002, 0.002]], "spacing_A": 3.59, "rigid_binding_meV_per_A2": 16.42, "rise_of_second_sheet_by_the_dipole_eV": 0.197, "before_relaxing": {"symbols": ["S", "Pt", "Te", "S", "Pt", "Te", "S", "Pt", "Te", "S", "Mo", "Se", "S", "Mo", "Se", "S", "Mo", "Se", "S", "Mo", "Se"], "cell": [[6.492609, 0.0, 0.0], [-3.246304, 5.622764, 0.0], [0.0, 0.0, 23.360208]], "positions": [[2.164203, 3.748509, 7.0], [1e-06, 3.748509, 8.208981], [1.082102, 1.874254, 9.6527], [2.164203, -0.0, 7.0], [0.0, 0.0, 8.208981], [-2.164202, 3.748508, 9.6527], [-1.082101, 1.874254, 7.0], [3.246305, 1.874255, 8.208981], [4.328406, -1e-06, 9.6527], [0.31, 2.044254, 13.1447], [-1.313152, 2.981382, 14.666985], [0.31, 2.044254, 16.360208], [3.556304, 2.044254, 13.1447], [1.933153, 2.981382, 14.666985], [3.556304, 2.044254, 16.360208], [-1.313152, 4.855636, 13.1447], [0.31, 0.17, 14.666985], [-1.313152, 4.855636, 16.360208], [1.933152, 4.855636, 13.1447], [3.556304, 0.17, 14.666985], [1.933152, 4.855636, 16.360208]]}, "relaxed": {"symbols": ["S", "Pt", "Te", "S", "Pt", "Te", "S", "Pt", "Te", "S", "Mo", "Se", "S", "Mo", "Se", "S", "Mo", "Se", "S", "Mo", "Se"], "cell": [[6.492609, 0.0, 0.0], [-3.246304, 5.622764, 0.0], [0.0, 0.0, 23.464347]], "positions": [[2.163445, 3.749149, 7.000032], [-0.000233, 3.748799, 8.213174], [1.087988, 1.873667, 9.658411], [2.163708, -0.000814, 7.000193], [-0.00017, -0.000453, 8.214127], [4.326126, 3.744905, 9.663005], [5.411477, 1.87419, 7.0], [3.246271, 1.874112, 8.209309], [1.078345, 5.626714, 9.661717], [0.304816, 2.046094, 13.256688], [-1.3143, 2.982116, 14.772297], [0.310799, 2.044333, 16.464347], [3.554716, 2.043011, 13.245791], [1.932852, 2.980756, 14.772151], [3.557098, 2.044307, 16.463142], [-1.310912, 4.858065, 13.249499], [0.310455, 0.170068, 14.772057], [-1.312291, 4.855822, 16.463569], [1.93502, 4.853226, 13.25218], [3.557244, 0.169742, 14.771831], [1.934289, 4.855567, 16.463791]]}}, "run_times": ["r²SCAN+rVV10 relaxation of a free sheet in VASP, on 8×8 k-points (3 atoms): 341 s on 16 vCPUs (Intel Xeon).", "r²SCAN and HSE06 bands of a free sheet in VASP, on 12×12 k-points (3 atoms): 122 s on 16 vCPUs (AMD EPYC).", "r²SCAN bands of a free sheet with spin–orbit coupling in VASP, on 24×24 k-points (3 atoms): 206 s on 16 vCPUs (Intel Xeon).", "r²SCAN+rVV10 relaxation of a free sheet in VASP, on 10×10 k-points (3 atoms): 259 s on 16 vCPUs (AMD EPYC).", "r²SCAN and HSE06 bands of a free sheet in VASP, on 18×18 k-points (3 atoms): 279 s on 16 vCPUs (Intel Xeon).", "r²SCAN bands of a free sheet with spin–orbit coupling in VASP, on 36×36 k-points (3 atoms): 435 s on 16 vCPUs (Intel Xeon).", "r²SCAN+rVV10 search for the stack's spacing in VASP, on 4×4 k-points (21 atoms): 1,273 s on 16 vCPUs (AMD EPYC).", "r²SCAN+rVV10 relaxation of the stack in VASP, on 4×4 k-points (21 atoms): 571 s on 16 vCPUs (AMD EPYC).", "r²SCAN+rVV10 energy and dipole of the stack in VASP, on 4×4 k-points (21 atoms): 340 s on 16 vCPUs (Intel Xeon).", "r²SCAN+rVV10 energy and dipole of the stack's lower sheet in VASP, on 4×4 k-points (9 atoms): 111 s on 16 vCPUs (Intel Xeon).", "r²SCAN+rVV10 energy and dipole of the stack's upper sheet in VASP, on 4×4 k-points (12 atoms): 237 s on 16 vCPUs (AMD EPYC)."]}